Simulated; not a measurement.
{"formula": "Pt2AgB2", "space_group": "I4/mmm", "property": "orbital make-up of the electronic states", "method": {"name": "r²SCAN, with Löwdin's projections of the states", "program": "our DFT code", "known_error": "In our tests on 61 crystals, our DFT code and VASP agreed within 0.05 eV on a centre and 1 point on a share nine times in ten, but another choice of orbitals often changes a share by 10 to 60% of itself, and typically moves a centre by 0.1 eV, or by 0.3 for an early metal's d and 0.7 for a metal's p."}, "notes": ["Our DFT code projects the states on free atoms' orbitals, made orthogonal by Löwdin's method, and our own script averages over energy, so counts and shares are approximate.", "A shell's centre is the mean energy of the middle 80% of its filled states, over all its element's atoms, and its marks are the means around their 10% and 90% points. Its count includes its share of the bonds, so a formally empty shell has one too.", "Energies are from the Fermi level, and states are counted down to −12 eV, or −17 for B 2p. A shell may have gaps between its marks, so its centre is a mean and needn't be a level. Weight in a distant band can pull a mark far out, and the centre too.", "Densities of states are of both spins, and are converged to about 5%, except beside narrow peaks and in dips. Those at the Fermi level are averaged over about 0.1 eV, so beside a steep edge they take in its tail.", "These states are calculated without spin–orbit coupling, which would split Pt 5d."], "caution": "Some of these results are doubtful; see the notes after them.", "structure": {"cell": {"a": 3.185, "c": 12.568}, "sites": [["Pt", "4e", 0, 0, 0.362], ["Ag", "2a", 0, 0, 0], ["B", "4d", 0, 0.5, 0.25]], "relaxed_in": "r²SCAN", "starting_structure": "a calculated one from the Alexandria database"}, "values": {"filled_shells": {"Pt 5d": {"electrons_per_atom": 8.8, "centre_eV": -4.71, "lower_mark_eV": -7.5, "upper_mark_eV": -2.4}, "Ag 4d": {"electrons_per_atom": 9.8, "centre_eV": -4.76, "lower_mark_eV": -6.2, "upper_mark_eV": -3.1}, "B 2p": {"electrons_per_atom": 2.3, "centre_eV": -5.78, "lower_mark_eV": -10.2, "upper_mark_eV": -1.4}}, "states_at_the_fermi_level_per_eV_per_atom": 0.24, "mean_states_per_eV_per_atom_in_ranges_from_the_fermi_level": {"−1.5 to 0 eV": 0.22, "−0.3 to 0 eV": 0.28, "0 to 0.3 eV": 0.23, "0 to 1.5 eV": 0.26}, "shares_at_the_fermi_level_percent": {"B 2p": 29, "Pt 5d": 27, "Ag 4d": 3, "the rest": 41}, "states_at_the_fermi_level_per_eV_per_atom_of_its_element": {"Pt 5d": 0.16, "Ag 4d": 0.04, "B 2p": 0.17}}, "ground_state": {"method": "r²SCAN", "program": "our DFT code", "energy_above_hull_meV_per_atom": 62, "magnetic_order": "none"}, "notes_on_the_results": {"notes": ["Within 1.5 eV of the Fermi level the density of states, per eV and atom and averaged over about 0.1 eV, is highest (0.35) at the lower end of that range. Within 1.5 eV of the Fermi level it is lowest (0.11) at −0.80 eV.", "The rest of the states lies in shells that aren't named, such as most elements' outer s, or in no orbital, as between the atoms. At the Fermi level it is so large that the named shells are a poor description. Most metals' empty p shells aren't projected on, so their neighbours' counts and shares take in part of that weight."]}, "run_times": {"this_property": ["Our DFT code, r²SCAN single point with density of states (5 atoms, 12×12×12 k-mesh, 21×21×21 k-mesh for the density of states): 11 s on 16 vCPUs (AMD EPYC)."]}}